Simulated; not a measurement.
{"formula": "Ca12Cu6Al", "space_group": "Im-3", "property": "relaxed structure and formation energy", "method": {"name": "r²SCAN", "program": "dft", "known_error": "On alloys and other crystals with few anions or none in our tests, it missed measured formation enthalpies by 0.05 eV per atom and volumes by 1.5% on average. Its competing phases and elements may have used any of our builds. Put on one zero, their energies agreed within 0.13 meV per atom in nine of ten, but about one magnetic run in fifty ended in another state."}, "notes": ["A learned potential took the relaxation's first steps, and DFT finished it. No distortion of lower symmetry was looked for, except any that an order of spins or orbitals brings, so the crystal may be unstable against one.", "The hull is built from a list of measured and predicted phases of these elements, in the same method. Most of those were relaxed by a learned potential and then loosely by DFT, which in a few left the potential's cell as it was.", "In our tests the cohesive energies of 22 transition metals missed by 0.4 eV per atom on average, and a compound carries its elements' errors in proportion.", "The states at the Fermi level are averaged over about 0.1 eV.", "The formation energy is relative to fcc Ca, fcc Cu and fcc Al.", "Our list of phases has no other structure of this formula, so none was compared."], "values": {"formation_energy_eV_per_atom": -0.064, "energy_above_hull_meV_per_atom": 51, "cohesive_energy_eV_per_atom": 2.8, "band_gap_eV": 0.0, "states_at_fermi_level_per_eV_per_atom": 0.74, "unenhanced_sommerfeld_coefficient_mJ_per_K2_per_mol_of_atoms": 1.75, "density_g_per_cm3": 2.75, "volume_Å3_per_atom": 28.29, "magnetic_order": "none", "dimensions_of_bonding": 3, "is_polar": false, "nearest_neighbours_Å": {"Cu–Cu": 2.37, "Ca–Cu": 2.93, "Ca–Al": 3.58}, "neighbours": {"Ca": "4 Cu (1 at 2.93, 2 at 3.04 and 1 at 3.75 Å), 1 Al at 3.58 Å and 9 Ca (1 at 3.74, 4 at 3.76 and 4 at 3.86 Å)", "Cu": "1 Cu at 2.37 Å and 8 Ca (2 at 2.93, 4 at 3.04 and 2 at 3.75 Å)", "Al": "12 Ca at 3.58 Å [icosahedron]"}, "lowest_mixture_of_other_formulas": [{"formula": "Ca2Cu", "space_group": "Pnma", "share_of_atoms": 0.784, "formation_energy_eV_per_atom": -0.084, "structure_is_from": "the Materials Project"}, {"formula": "Ca3Cu4Al2", "space_group": "C2/m", "share_of_atoms": 0.122, "formation_energy_eV_per_atom": -0.261, "structure_is_from": "Alexandria"}, {"formula": "Ca8Al3", "space_group": "P-1", "share_of_atoms": 0.093, "formation_energy_eV_per_atom": -0.185, "structure_is_from": "the Materials Project"}], "energy_above_that_mixture_meV_per_atom": 51}, "structure": {"cell": {"a": 10.244}, "sites": [["Ca", "24g", 0, 0.1827, 0.2975], ["Cu", "12e", 0.1158, 0, 0.5], ["Al", "2a", 0, 0, 0]], "relaxed_in": "r²SCAN", "before_relaxation": {"source": "a calculated one from the Alexandria database", "space_group": "Im-3", "cell": {"a": 10.257}, "sites": [["Ca", "24g", 0, 0.1828, 0.2957], ["Cu", "12e", 0.1183, 0, 0.5], ["Al", "2a", 0, 0, 0]]}}, "notes_on_the_results": {"notes": ["The relaxed crystal is itself among the listed phases, one from Alexandria.", "No lower state came from starting with parallel spins."]}, "run_times": {"relaxation_and_ground_state": ["The learned potential PET-MAD, first guess at the structure, which DFT may not use (19 atoms): 10 s on 4 vCPUs (AMD EPYC).", "r²SCAN single point, 4 runs (19 atoms): from 17 s (4×4×4 k-mesh, light settings) to 66 s (4×4×4 k-mesh, spin-polarised, light settings) on 4 vCPUs (Intel Xeon), summing to 2.6 min.", "r²SCAN relaxation, 2 runs (19 atoms): 7 s (6×6×6 k-mesh, 2 steps) and 13 s (5×5×5 k-mesh, 5 steps) on 16 vCPUs (AMD EPYC).", "r²SCAN single point with band energies (19 atoms, 5×5×5 k-mesh, bands at 35 k-points): 10 s on 16 vCPUs (AMD EPYC).", "Together these used 19 vCPU-minutes."]}}